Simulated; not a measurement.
{"formula": "YScO3", "space_group": "R-3", "property": "elastic stiffness", "method": {"name": "r²SCAN, from the stresses under strains of about 1% with the atoms relaxed, at 0 K", "program": "dft", "known_error": "In our tests of r²SCAN on semiconductors and insulators without moments, the bulk modulus was typically 6% from the measured one (167 crystals), and the shear modulus 4%, mostly too high (57)."}, "notes": ["The constants are the independent ones, in Voigt's notation, with x along a and y in the plane of a and b.", "The first three moduli are a polycrystal's, as Hill's means of Reuss's and Voigt's bounds, and they give the sound speeds and the Debye temperature. The hydrostatic bulk modulus is a single crystal's, in the limit of zero pressure. The minimum conductivity is Cahill's estimate of what vibrations alone would carry in the same solid fully disordered, at high temperature, and isn't the crystal's.", "An elastically stable crystal can still have unstable vibrations.", "The remaining notes are on the crystal's structure and ground state.", "The gap in r²SCAN is typically 20 to 30% too narrow, by our tests."], "caution": "The crystal's structure or ground state is in some doubt; see the notes after the results.", "values": {"bulk_modulus_GPa": 165, "shear_modulus_GPa": 73.0, "young_modulus_GPa": 191, "poisson_ratio": 0.31, "elastically_stable": true, "elastic_constants_GPa": {"C11": 292, "C12": 145, "C13": 104, "C33": 223, "C44": 75.5, "C14": 9.0, "C15": 15.3}, "density_g_per_cm3": 4.63, "hydrostatic_bulk_modulus_GPa": 163, "bulk_modulus_bounds_GPa": [163, 168], "shear_modulus_bounds_GPa": [71.1, 75.0], "universal_anisotropy_index": 0.31, "bulk_over_shear_modulus": 2.26, "young_moduli_along_x_y_z_GPa": [196, 196, 173], "linear_compressibilities_along_x_y_z_per_TPa": [1.57, 1.57, 3.01], "longitudinal_sound_speed_km_per_s": 7.53, "transverse_sound_speed_km_per_s": 3.97, "mean_sound_speed_km_per_s": 4.44, "debye_temperature_K": 562, "minimum_lattice_thermal_conductivity_W_per_m_K": 1.6}, "measured": ["Measured on YScO3 (perovskite, Pnma): density 4.931 g/cm³ (from unit-cell volume)."], "structure": {"cell": {"a": 5.542, "c": 14.709}, "sites": [["Y", "6c", 0, 0, 0.1376], ["Sc", "6c", 0, 0, 0.3521], ["O", "18f", 0.0211, 0.3056, 0.253]], "relaxed_in": "r²SCAN", "starting_structure": "a calculated one from the Open Quantum Materials Database"}, "ground_state": {"method": "r²SCAN", "program": "dft", "energy_above_hull_meV_per_atom": 61, "magnetic_order": "none"}, "notes_on_the_results": {"notes": ["The remaining notes are on the crystal's structure and ground state.", "Another structure of this formula, one from the Materials Project in space group Pnma, lies 46 meV per atom below the crystal."]}, "run_times": {"this_property": ["r²SCAN relaxation in a fixed cell for the elastic constants, 5 runs (10 atoms, 162 k-points): from 7 s (1 step) to 14 s (5 steps) on 16 vCPUs (AMD EPYC), summing to 59 s."]}}